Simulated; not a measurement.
{"material": "VB2", "structure_type": "space group P6/mmm", "space_group": "P6/mmm (191)", "method": "Plane-wave PAW DFT, on a perfect, fully ordered crystal. r²SCAN, PBEsol and RPBE each relaxed it at 0 K within its space group, and searched its primitive cell for a lower electronic or magnetic state. Each keeps its own lattice. The main method is r²SCAN, whose lattice and moments any further method takes, with no such search. Spin–orbit coupling is left out unless it's named. The linearised Boltzmann equation was solved with harmonic phonons and their couplings from density-functional perturbation theory. It leaves out thermal expansion, anharmonicity, defects, and scattering by other electrons or by spins. A mean resistivity is that of the mean conductivity. A mean free path is the Fermi surface's ρλ over the resistivity, unless it's weighted by the current.", "lab_check": "This method missed its lab check. At room temperature the main method differed from the measured phonon-limited resistivities of 10 compounds by a factor of 1.6 on average (7 too low). Studies of one compound can differ by 70%. It differed from 16 less certain values, most of which include defects' resistance, by a factor of 1.9 on average (15 too low).", "conventional_cell_by_method": {"r²SCAN": {"a_A": 2.9854, "c_A": 3.0125}, "PBEsol": {"a_A": 2.981, "c_A": 2.9865}, "RPBE": {"a_A": 3.0118, "c_A": 3.0479}}, "primitive_cell_in_r²SCAN": {"vectors_A": [[2.9854, 0.0, 0.0], [-1.4927, 2.5855, 0.0], [0.0, 0.0, 3.0125]], "fractional_sites": [["V", 0.0, 0.0, 0.0], ["B", 0.3333, 0.6667, 0.5], ["B", 0.6667, 0.3333, 0.5]]}, "by_method": {"r²SCAN": {"resistivity_uohm_cm": {"295 K": {"along a": 8.99, "along c": 6.29, "mean": 7.86}, "373 K": {"along a": 12.7, "along c": 8.95, "mean": 11.1}, "673 K": {"along a": 26.1, "along c": 18.9, "mean": 23.2}}, "at_295_K": {"mean_free_path_nm": {"along a": 8.87, "along c": 9.81}, "current_weighted_mean_free_path_nm": {"along a": 9.5, "along c": 10.3}}, "on_the_0_K_Fermi_surface": {"electron_phonon_coupling": 0.315, "transport_coupling": {"along a": 0.402, "along c": 0.393}, "log_mean_phonon_meV": 43.6, "squared_plasma_energy_eV2": {"along a": 33.7, "along c": 46.6}}}, "PBEsol": {"resistivity_uohm_cm": {"295 K": {"along a": 8.0, "along c": 6.01, "mean": 7.21}, "373 K": {"along a": 11.3, "along c": 8.57, "mean": 10.2}, "673 K": {"along a": 23.6, "along c": 18.1, "mean": 21.4}}, "at_295_K": {"mean_free_path_nm": {"along a": 9.48, "along c": 10.4}, "current_weighted_mean_free_path_nm": {"along a": 10.1, "along c": 11.0}}, "on_the_0_K_Fermi_surface": {"electron_phonon_coupling": 0.298, "transport_coupling": {"along a": 0.366, "along c": 0.362}, "log_mean_phonon_meV": 44.1, "squared_plasma_energy_eV2": {"along a": 34.8, "along c": 45.1}}}, "RPBE": {"resistivity_uohm_cm": {"295 K": {"along a": 9.57, "along c": 7.04, "mean": 8.55}, "373 K": {"along a": 13.4, "along c": 9.93, "mean": 12.0}, "673 K": {"along a": 27.4, "along c": 20.7, "mean": 24.8}}, "at_295_K": {"mean_free_path_nm": {"along a": 8.25, "along c": 8.98}, "current_weighted_mean_free_path_nm": {"along a": 8.77, "along c": 9.42}}, "on_the_0_K_Fermi_surface": {"electron_phonon_coupling": 0.309, "transport_coupling": {"along a": 0.386, "along c": 0.381}, "log_mean_phonon_meV": 41.5, "squared_plasma_energy_eV2": {"along a": 31.5, "along c": 42.1}}}}, "mean_resistivity_at_295_K": {"range_across_methods_as_percent_of_their_mean": 17.0, "over_copper's_in_the_same_functional": {"r²SCAN": 4.74, "PBEsol": 4.44, "RPBE": 4.58}}, "convergence_in_r²SCAN_at_295_K": {"meshes": {"electrons": [25, 25, 20], "phonons": [5, 5, 5], "scattering": [24, 24, 20]}, "compared_with": {"electrons": [35, 35, 28], "phonons": [7, 7, 7], "scattering": [34, 34, 28]}, "largest_change_of_the_resistivity_along_an_axis_percent": 0.0}, "run_times": ["r²SCAN relaxation of the crystal, with a search for lower electronic states, in the DFT code (3 atoms): 34 s on 32 vCPUs (Intel Xeon).", "PBEsol relaxation of the crystal, with a search for lower electronic states, in the DFT code (3 atoms): 20 s on 32 vCPUs (Intel Xeon).", "RPBE relaxation of the crystal, with a search for lower electronic states, in the DFT code (3 atoms): 22 s on 32 vCPUs (Intel Xeon).", "r²SCAN phonons and phonon-limited resistivity, in the DFT code (3 atoms): 365 s on 32 vCPUs (Intel Xeon).", "PBEsol phonons and phonon-limited resistivity, in the DFT code (3 atoms): 46 s on one H100.", "RPBE phonons and phonon-limited resistivity, in the DFT code (3 atoms): 49 s on one H100.", "r²SCAN phonons and phonon-limited resistivity, in the DFT code, 2 runs (3 atoms): 41 to 105 s each on one H100.", "PBEsol phonons and phonon-limited resistivity, in the DFT code (3 atoms): 286 s on 32 vCPUs (AMD EPYC 9755).", "RPBE phonons and phonon-limited resistivity, in the DFT code (3 atoms): 456 s on 32 vCPUs (Intel Xeon)."]}